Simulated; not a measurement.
{"formula": "Pb3(PO4)2", "space_group": "R-3m", "property": "band gap under pressure", "method": {"name": "r²SCAN+rVV10, from cells of slightly less and more volume with the shape and atoms relaxed, at 0 K", "program": "dft", "known_error": "In our tests of r²SCAN on nine mostly stiff crystals without moments, the gap's dE/d ln V was on average 1.0 eV from the measured one and its dE/dP 7 meV per GPa, though a soft crystal's error per GPa can be many times that."}, "notes": ["The slopes leave out spin–orbit coupling, which can change them.", "The remaining notes are on the crystal's structure and ground state.", "The gap in r²SCAN+rVV10 is typically 20 to 30% too narrow, by our tests.", "With spin–orbit coupling a gap in r²SCAN+rVV10 is usually too narrow, so it needn't be nearer the real one than the gap without."], "caution": "The crystal's structure or ground state is in some doubt; see the notes after the results.", "structure": {"cell": {"a": 5.454, "c": 20.163}, "sites": [["Pb", "3a", 0, 0, 0], ["Pb", "6c", 0, 0, 0.2111], ["P", "6c", 0, 0, 0.4042], ["O", "6c", 0, 0, 0.3279], ["O", "18h", 0.1542, 0.8458, 0.5698]], "relaxed_in": "r²SCAN+rVV10", "starting_structure": "a calculated one from the Materials Project"}, "values": {"gap_slope_with_pressure_meV_per_GPa": null, "gap_slope_with_log_volume_eV": null, "least_direct_gap_slope_with_log_volume_eV": null, "hydrostatic_bulk_modulus_GPa": null}, "ground_state": {"method": "r²SCAN+rVV10", "program": "dft", "energy_above_hull_meV_per_atom": 5, "band_gap_eV": 3.81, "band_gap_with_spin_orbit_eV": 3.35, "magnetic_order": "none"}, "notes_on_the_results": {"notes": ["Under pressure the cell has a strain that costs next to nothing, so no slope is given.", "The remaining notes are on the crystal's structure and ground state.", "The crystal's relaxation began in space group C2/m with 13 atoms in the primitive cell, and ended within 0.03 Å of the higher symmetry of space group R-3m.", "The crystal lies 5 meV per atom above another structure of this formula, a measured one (COD 2102242) in space group C2/c."]}, "run_times": {"this_property": ["r²SCAN+rVV10 relaxation in a fixed cell, 5 runs (13 atoms, 240 k-points): from 9 s (1 step) to 20 s (6 steps) on 16 vCPUs (AMD EPYC), summing to 82 s."]}}